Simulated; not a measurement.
{"formula": "CsSnH", "space_group": "P2_1/m", "property": "refractive index and optical absorption", "method": {"name": "r²SCAN+rVV10 by independent particles, moved to HSE06's gap, without excitons, local fields, phonons or spin–orbit coupling", "program": "dft", "known_error": "In our tests on 54 crystals with direct gaps over 1.2 eV, it missed the refractive index measured below the gap by 3% on average, while Abbe numbers were about a quarter too high, and absorption near the edge was often only half the measured."}, "notes": ["Local fields would lower the index and the absorption most for light polarised perpendicular to its layers. In our tests on four layered semiconductors, that index less the one within the layers was 0.2 to 0.6 too high, so a large birefringence may be half the real one, and a small one many times too small or of the wrong sign.", "The onsets share the error of HSE06's gap. In our tests on 150 semiconductors to which it gave 1 to 4 eV, HSE06 missed the measured gap by 0.3 eV on average, and was up to about 1 eV too narrow in ionic ones.", "Coordinates of k are in the reciprocal axes of the conventional cell."], "caution": "Some of these results are doubtful; see the notes after them.", "values": {"refractive_index_at_long_wavelengths": 2.68, "electronic_permittivity": 7.33, "refractive_index_at_589_nm": 3.08, "refractive_index_at_589_nm_by_polarisation": {"at 11° from a": 2.45, "at 32° from c": 2.9, "along b": 3.9}, "birefringence_at_long_wavelengths": 0.966, "birefringence_at_589_nm": 1.449, "abbe_number": null, "onset_of_direct_absorption_at_1_per_μm_eV": 1.29, "onset_above_band_gap_eV": 0.27, "onset_of_direct_absorption_at_10_per_μm_eV": 1.63, "direct_absorption_at_589_nm_per_μm": 20, "efficiency_of_an_ideal_solar_cell_0.5_μm_thick_by_direct_absorption_percent": 23.8}, "structure": {"cell": {"a": 5.77, "b": 4.695, "c": 7.81, "beta": 110.78}, "sites": [["Cs", "2e", 0.1602, 0.25, 0.2959], ["Sn", "2e", 0.421, 0.25, 0.8743], ["H", "2e", 0.1212, 0.25, 0.8979]], "relaxed_in": "r²SCAN+rVV10", "starting_structure": "a guess, made by putting other elements into another crystal's structure, and relaxing or resizing it with learned potentials"}, "ground_state": {"method": "r²SCAN+rVV10", "program": "dft", "energy_above_hull_meV_per_atom": 0, "magnetic_order": "none"}, "notes_on_the_results": {"notes": ["Every transition is moved up by 0.23 eV, which makes the least direct gap 1.27 eV, as in HSE06. The band gap in HSE06 is 1.02 eV, and without phonons nothing is absorbed between the two.", "The transition across r²SCAN+rVV10's least direct gap, at a point near k = (0.2, 0, 0.32), is weak: its Kane energy 2|p|²/m is 0.70 eV, as a mean over polarisations. The first transition at that point whose mean Kane energy is 1 eV or more lies 0.38 eV higher.", "Some polarisation reaches 1 per μm at 1.27 eV, and at 1.99 eV all of them do, a spread of 0.72 eV. The first polarisation lies nearly perpendicular to the ab plane and the last at 16° from a, 84° apart.", "Up to 8 eV, the mean ε₂, smoothed by 0.1 eV, has peaks of 7.8 at 2.3 eV, 6.4 at 3.8 eV and 6.0 at 4.8 eV.", "Light of 589 nm lies above the direct gap, so the index there is the real part of a complex one, which we haven't tested and which can change fast with the wavelength. The mean index doesn't rise from 656 nm to 486, where it is 3.12 and 2.59, so it has no Abbe number.", "The mean indices, the absorption, its onsets and the efficiency are from n and k averaged over the three principal polarisations, whose permittivities are the eigenvalues of the complex tensor. The electronic permittivity is the mean of those eigenvalues in the static limit, and so needn't be the mean index squared. At 589 nm the three polarisations have indices of 2.45, 2.90 and 3.90, and coefficients 4πk/λ of 1.4, 11 and 47 per μm. The onsets that are given for single polarisations are for linear ones, which needn't be these. Where the polarisations differ much, a real film or powder can be far from their mean, depending on its grains' size and orientation.", "Sunlight (AM1.5G) offers 47.0 mA/cm² above the band gap of 1.02 eV, of which a film 500 nm thick on a mirror, with no reflection at its front, absorbs 35.7 by direct transitions. With only the radiative loss of a perfect absorber with that gap, a film's efficiency would be 23.8%.", "Spin–orbit coupling, which is left out, narrows the least direct gap by 0.06 eV, and may move the onsets by as much.", "The remaining notes are on the crystal's structure and ground state.", "At its size, the gap in r²SCAN+rVV10 is typically 20 to 40% too narrow, by our tests, and can be under half the real one."]}, "run_times": {"this_property": ["HSE06 single point with band energies (6 atoms, 80 k-points, bands at 6 k-points): 13 s on 16 vCPUs (AMD EPYC).", "r²SCAN+rVV10 single point with independent-particle optics (6 atoms, 160 k-points, 80-point k-mesh for the optics, 59 bands, k·p interpolation between the k-points): 28 s on 4 vCPUs (AMD EPYC).", "r²SCAN+rVV10 single point with independent-particle optics (6 atoms, 160 k-points, 1 k-point for the optics, 11 empty bands): 16 s on 4 vCPUs (AMD EPYC).", "Together these used 6.4 vCPU-minutes."]}}